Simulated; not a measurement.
{"film": "amorphous InGaZnO₄ (cooled at 270 K/ps)", "defect": "one H in an oxygen vacancy", "method": "Plane-wave PAW DFT in VASP 6.6.1, with the potentials In_d, Ga_d_GW, Zn, O and H, at 450 eV, in a periodic amorphous cell of about 72 metal atoms, made self-consistent at the one k-point (¼, ¼, ¼). Each run begins with a rough one in PBEsol, which in a charged cell gives a BRMIX warning, as it starts from neutral atoms. Every run is a single point at a structure that r²SCAN relaxed in our DFT code, in a cell that a learned potential had quenched. A defect's structure is a minimum from a search about one site. It needn't be the lowest there, nor its charge the stable one. The cell has one defect for about 100 O, and a uniform background cancels any charge. Its O are matched to the perfect film's by the least movement, which also names any vacant site, and a distance from the defect is from the nearest of that site and its H. r²SCAN and LAK are meta-GGAs, and HSE06 is a screened hybrid. A hyperfine coupling, as ESR or ENDOR sees it, is between the cell's one unpaired electron and a nucleus, with the atoms at rest, scalar relativity and no spin–orbit coupling. It has an isotropic (Fermi contact) part and a dipolar one, and its principal values include both. The core's polarisation is included for O, and left out for the metals. The nuclear g-factors are 5.586 for ¹H, −0.758 for ¹⁷O, 1.231 for ¹¹⁵In, 1.344 for ⁶⁹Ga and 0.350 for ⁶⁷Zn, from PySCF's table. An atom's spin is that within its own sphere, so the atoms' spins add up to less than one, and H's small sphere holds only about 37% of a neutral H atom's. The spread is the share of the atoms over which the spin lies, by the participation ratio of their spins' sizes. The pattern's standard deviation is that in field of all the ESR lines together, resolved splittings included, from the couplings of all the cell's In, Ga and H, taken as those isotopes, over all directions, at a g of 2 and in a much greater field. It isn't one line's width, and where one nucleus gives most of it, ESR may see separate lines. In, Ga and Zn count as bonded to O within 2.65, 2.35 and 2.5 Å, and to H within 2.45, 2.2 and 2.25, and H to O within 1.3.", "film's_making": "The film is modelled by 8 cubic, periodic and stoichiometric cells of 168 atoms, with no surface and no hydrogen of their own. A learned potential cooled each from a melt, at 270 K/ps from 1,900 to 700 K, at no pressure. r²SCAN relaxed the cells to zero pressure, though a cube keeps a shear stress of about 1 GPa, and aged them: it put a vacancy (neutral, and +2) or a proton at each O, or a hydride beside each metal atom, relaxed, undid that and relaxed again, and kept any form that was over 0.04 eV lower with no O–O or metal–metal bond. A wider search can still find lower ones. A sputtered or ALD film isn't made so, and its structure may differ.", "known_errors": "Such a form is almost never the stable one, and many sites have none. Of about 2,100, 99% lay over the mean of the two neighbouring charges in HSE06, and a neutral H atom by 1.7 to 3.2 eV. In eight small radicals in r²SCAN, each element's largest principal values were on average within 3% of those of PySCF with all electrons. In another, whose spin lies in a p orbital of O, r²SCAN's isotropic part there was 50% too large, and HSE06's 4%. At a Zn with spin in its d shell, the core's term that is left out can exceed the isotropic coupling. In six defects' cells in r²SCAN, four k-points moved the largest isotropic coupling by at most 3%, though in three the gap closed, so a larger cell, which wasn't tried, might not hold the electron so. LAK's and HSE06's values are at r²SCAN's structure, and would differ at their own. No second code has repeated a film.", "lab_check": "Against the largest principal values at ten nuclei, of interstitial Zn in ZnSe, H in CaF₂, muonium in MgO and the radicals ZnH, GaO and InO, HSE06's median miss was 5%, with eight within 30%, which passes our bars of 15% and three quarters. r²SCAN's was 5%, and LAK's 6%. But the only Ga and In among them, in GaO and InO, were 46 and 68% too small in HSE06, 30 and 44% in r²SCAN, and 10 and 12% in LAK. We found no measured coupling of a vacancy, or in a film.", "series": "Hyperfine couplings: single H atoms in oxygen vacancies in amorphous InGaZnO₄ (cooled at 270 K/ps)", "cell": {"name": "cell 4, site 84", "atoms_with_no_defect": "In24 Ga24 Zn24 O96", "side_Å": 12.87, "film's_density_g/cm³": 5.75}, "charge": "0", "hydrogen_is": "H on metal", "metals_about_the_vacant_site_in_the_perfect_film": "InGaZn", "atoms_within_4_Å_of_the_defect_or_described_below,_by_their_numbers_in_this_cell,_xyz_in_Å": "the vacant site: 0.24 -0.40 0.14; H 167: 0.00 0.00 0.00; Zn 51: 0.52 -1.23 -0.97; Ga 34: -1.23 0.81 0.84; O 127: 1.28 -1.82 0.99; O 155: -2.34 0.27 -0.60; O 89: -0.24 2.41 0.71; O 78: -0.95 -0.15 2.60; O 110: 2.34 -1.28 -1.59; O 102: -1.02 -2.17 -1.89; In 20: 2.57 -0.67 2.05; O 83: -1.34 -2.93 1.13; In 19: -2.59 -1.86 -0.44; Ga 43: 0.52 -3.45 1.31; O 143: 0.28 2.20 -2.43; Ga 37: 0.57 3.13 -0.82; O 116: 2.95 1.27 1.58; Zn 59: -2.08 -1.78 2.61; O 119: -2.76 1.70 1.71; O 154: 1.21 -4.12 -0.28; O 128: 1.04 -0.18 -3.72; O 136: 2.39 3.03 -0.83; In 14: 1.56 -1.57 4.53; In 11: 4.14 -2.09 6.28; In 1: 0.23 -0.01 -5.57; O 109: 3.23 0.31 4.14", "about_this_form": ["A wider search in r²SCAN has since found a lower form at this site and charge.", "In r²SCAN this form's highest filled level lies over the conduction edge or within 0.3 eV of it, so in a larger cell the band may take its electrons.", "The perfect film here is a lower form of the cell, to which the search for this defect led."], "electrons": "one more than O²⁻, OH⁻, H⁻ and H₂ need", "spin's_spread": {"r²SCAN": 0.054, "LAK": 0.049, "HSE06": 0.046}, "atom_with_the_most_spin_in_its_sphere": {"r²SCAN": "In 14", "LAK": "In 14", "HSE06": "In 14"}, "nuclei,_which_are_any_H_and_the_atoms_with_the_most_spin_or_contact_density": [{"nucleus": "¹H of atom 167", "neighbours_(and_how_many_O_each_metal_has)": "Zn at 1.65 Å (3 O), Ga at 1.70 Å (4 O); nearest O at 2.43 and 2.44 Å", "spin_in_s,_p_and_d": {"r²SCAN": "0.004 0.000 0.000", "LAK": "0.003 0.000 0.000", "HSE06": "0.003 0.000 0.000"}, "isotropic_coupling_MHz": {"r²SCAN": 14.5, "LAK": 11.9, "HSE06": 11.0}, "principal_values_MHz": {"r²SCAN": [13.3, 14.0, 16.3], "LAK": [10.5, 11.3, 13.7], "HSE06": [9.7, 10.4, 12.9]}}, {"nucleus": "¹¹⁵In of atom 14", "neighbours": "O at 2.11, 2.15, 2.18, 2.29 and 2.55 Å; nearest metal In at 2.83 Å", "from_the_defect_Å": 4.73, "in_the_perfect_film": "O at 2.12, 2.13, 2.16, 2.26, 2.28 and 2.38 Å; nearest metal Zn at 3.07 Å", "moved_from_there_Å": 0.19, "spin_in_s,_p_and_d": {"r²SCAN": "0.099 0.063 0.009", "LAK": "0.109 0.074 0.006", "HSE06": "0.119 0.066 0.011"}, "isotropic_coupling_MHz": {"r²SCAN": 3117, "LAK": 3195, "HSE06": 3361}, "principal_values_MHz": {"r²SCAN": [3044, 3049, 3259], "LAK": [3112, 3116, 3356], "HSE06": [3281, 3284, 3519]}}, {"nucleus": "¹¹⁵In of atom 20", "neighbours": "O at 2.03, 2.03, 2.09 and 2.41 Å; nearest metal In at 2.83 Å", "from_the_defect_Å": 3.02, "in_the_perfect_film": "O at 2.05, 2.08, 2.13, 2.14 and 2.23 Å; nearest metal Zn at 3.16 Å", "moved_from_there_Å": 1.14, "spin_in_s,_p_and_d": {"r²SCAN": "0.041 0.041 0.013", "LAK": "0.044 0.049 0.012", "HSE06": "0.050 0.044 0.014"}, "isotropic_coupling_MHz": {"r²SCAN": 1268, "LAK": 1281, "HSE06": 1371}, "principal_values_MHz": {"r²SCAN": [1216, 1223, 1367], "LAK": [1221, 1228, 1394], "HSE06": [1312, 1319, 1481]}}, {"nucleus": "¹⁷O of atom 127", "neighbours_(and_how_many_O_each_metal_has)": "Ga at 1.82 Å (4 O), In at 2.03 Å (4 O), Zn at 2.18 Å (3 O)", "from_the_defect_Å": 1.95, "in_the_perfect_film": "Ga at 1.86 Å (4 O), In at 2.08 Å (5 O), In at 2.13 Å (6 O)", "moved_from_there_Å": 1.46, "spin_in_s,_p_and_d": {"r²SCAN": "0.006 0.095 0.000", "LAK": "0.006 0.098 0.000", "HSE06": "0.006 0.093 0.000"}, "isotropic_coupling_MHz": {"r²SCAN": -49.7, "LAK": -55.0, "HSE06": -49.8}, "principal_values_MHz": {"r²SCAN": [-31.2, -31.7, -86.3], "LAK": [-37.3, -37.9, -89.9], "HSE06": [-31.2, -31.6, -86.6]}}, {"nucleus": "¹⁷O of atom 109", "neighbours_(and_how_many_O_each_metal_has)": "Ga at 2.06 Å (5 O), Zn at 2.12 Å (4 O), In at 2.22 Å (5 O), In at 2.41 Å (4 O), In at 2.55 Å (5 O)", "from_the_defect_Å": 5.05, "in_the_perfect_film": "Ga at 2.03 Å (5 O), In at 2.15 Å (5 O), Zn at 2.16 Å (4 O), In at 2.26 Å (6 O)", "moved_from_there_Å": 0.2, "spin_in_s,_p_and_d": {"r²SCAN": "0.010 0.083 0.000", "LAK": "0.010 0.083 0.000", "HSE06": "0.011 0.084 0.000"}, "isotropic_coupling_MHz": {"r²SCAN": -87, "LAK": -91, "HSE06": -94}, "principal_values_MHz": {"r²SCAN": [-71, -71, -119], "LAK": [-76, -76, -120], "HSE06": [-77, -78, -128]}}, {"nucleus": "¹¹⁵In of atom 11", "neighbours": "O at 2.05, 2.05, 2.13, 2.33 and 2.34 Å; nearest metal Zn at 2.91 Å", "from_the_defect_Å": 7.47, "in_the_perfect_film": "O at 2.01, 2.06, 2.14, 2.26 and 2.48 Å; nearest metal Zn at 2.94 Å", "moved_from_there_Å": 0.13, "spin_in_s,_p_and_d": {"r²SCAN": "0.004 0.001 0.000", "LAK": "0.004 0.001 0.000", "HSE06": "0.004 0.001 0.000"}, "isotropic_coupling_MHz": {"r²SCAN": 127, "LAK": 103, "HSE06": 110}, "principal_values_MHz": {"r²SCAN": [125, 125, 132], "LAK": [101, 101, 108], "HSE06": [107, 108, 115]}}, {"nucleus": "¹¹⁵In of atom 1", "neighbours": "O at 2.02, 2.12, 2.12, 2.20 and 2.43 Å; nearest metal In at 3.02 Å", "from_the_defect_Å": 5.57, "in_the_perfect_film": "O at 2.12, 2.13, 2.17, 2.19, 2.36 and 2.43 Å; nearest metal In at 2.97 Å", "moved_from_there_Å": 0.24, "spin_in_s,_p_and_d": {"r²SCAN": "0.002 0.001 0.000", "LAK": "0.002 0.001 0.000", "HSE06": "0.002 0.001 0.000"}, "isotropic_coupling_MHz": {"r²SCAN": 71.5, "LAK": 55.7, "HSE06": 59.0}, "principal_values_MHz": {"r²SCAN": [70.5, 70.7, 73.4], "LAK": [54.7, 54.8, 57.6], "HSE06": [57.9, 58.1, 61.0]}}], "ESR_pattern's_standard_deviation_mT": {"whole": {"r²SCAN": 346.0, "LAK": 353.7, "HSE06": 373.0}, "without_the_nucleus_that_adds_most": {"r²SCAN": 131.6, "LAK": 132.4, "HSE06": 141.7}}, "run_times": ["r²SCAN single point with spin, and hyperfine couplings, in VASP (168 atoms): 2,308 s on 16 vCPUs (Intel Xeon).", "LAK single point with spin, and hyperfine couplings, in VASP (168 atoms): 3,563 s on 16 vCPUs (AMD EPYC).", "HSE06 single point with spin, and hyperfine couplings, in VASP (168 atoms): 3,758 s on 32 vCPUs (Intel Xeon)."]}